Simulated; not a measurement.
{"formula": "VPd2Au5", "space_group": "Pbam", "property": "Bader charges", "method": {"name": "r²SCAN, with Bader's analysis of the density", "program": "our DFT code", "known_error": "In our tests on over 100 crystals, our DFT code's and VASP's mean charges of an element differed by 0.01 e in the median, and by about 0.3 e at most, in perchlorates, where our DFT code's match a calculation with all the electrons."}, "notes": ["Sites are numbered by element in the order of the structure's list, and are given only where an element's atoms differ by 0.05 e or more.", "A Bader charge is not an oxidation state: in a salt it's usually smaller, and in an alloy it also counts how the atoms share the space.", "Our own script averages the atoms' charges, and gives any maximum of the density on a bond between two like atoms of a non-metal or metalloid to those atoms.", "Electrons between the atoms, as in an electride, count as an atom's unless the density has a maximum there.", "The values leave out spin–orbit coupling.", "The remaining notes are on the crystal's structure and ground state.", "r²SCAN can give a metal moments that are too large, or that the real one lacks, and can choose the wrong order."], "structure": {"cell": {"a": 5.707, "b": 11.459, "c": 4.045}, "sites": [["V", "2a", 0, 0, 0], ["Pd", "4h", 0.2513, 0.1216, 0.5], ["Au", "2c", 0, 0.5, 0], ["Au", "4g", 0.0085, 0.2446, 0], ["Au", "4h", 0.2425, 0.8778, 0.5]], "relaxed_in": "r²SCAN", "starting_structure": "a calculated one from the Alexandria database"}, "values": {"mean_charges_e": {"V": 1.31, "Pd": -0.07, "Au": -0.23}, "charges_of_unlike_sites_e": {"Au1": -0.27, "Au2": -0.18, "Au3": -0.27}, "mean_basin_volumes_Å3": {"V": 10.5, "Pd": 15.8, "Au": 18.0}}, "ground_state": {"method": "r²SCAN", "program": "our DFT code", "energy_above_hull_meV_per_atom": 0, "magnetic_order": "antiferromagnetic"}, "run_times": {"this_property": ["Our DFT code, r²SCAN single point with Bader charges (32 atoms, 180 k-points, spin-polarised): 3.1 min on 16 vCPUs (AMD EPYC)."]}}